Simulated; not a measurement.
{"formula": "Sc3FeAl3Ge2", "space_group": "P-62m", "property": "altermagnetism and spin splitting", "method": {"name": "r²SCAN", "program": "dft", "known_error": "Its classing of a given order agreed with a second analysis for all 137 antiferromagnets in our tests, so it is as sure as the calculated order and structure."}, "notes": ["The remaining notes are on the crystal's structure and ground state.", "r²SCAN can give a metal moments that are too large, or that the real one lacks, and can choose the wrong order."], "values": {"is_altermagnet": false, "largest_spin_moment_within_a_sphere_μB": 1.56}, "structure": {"cell": {"a": 6.652, "c": 3.991}, "sites": [["Sc", "3f", 0.408, 0, 0], ["Fe", "1a", 0, 0, 0], ["Al", "3g", 0.7685, 0, 0.5], ["Ge", "2d", "1/3", "2/3", 0.5]], "relaxed_in": "r²SCAN", "starting_structure": "a calculated one from the Open Quantum Materials Database"}, "ground_state": {"method": "r²SCAN", "program": "dft", "energy_above_hull_meV_per_atom": 0, "magnetic_order": "antiferromagnetic"}, "notes_on_the_results": {"notes": ["In the calculated order, spins are opposed in all of the Fe–Fe pairs at 3.99 Å. The real crystal's pattern can be another.", "It isn't an altermagnet, since a translation takes one spin's atoms to the other's, which makes the two spins' bands the same at every k-point. None of the orders that were searched is one."]}}